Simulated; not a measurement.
{"formula": "SrMgB12", "space_group": "P4/mmm", "property": "Bader charges", "method": {"name": "r²SCAN, with Bader's analysis of the density", "program": "our DFT code", "known_error": "In our tests on over 100 crystals, our DFT code's and VASP's mean charges of an element differed by 0.01 e in the median, and by about 0.3 e at most, in perchlorates, where our DFT code's match a calculation with all the electrons."}, "notes": ["A Bader charge is not an oxidation state: in a salt it's usually smaller, and in an alloy it also counts how the atoms share the space.", "Our own script averages the atoms' charges, and gives any maximum of the density on a bond between two like atoms of a non-metal or metalloid to those atoms."], "caution": "The crystal's structure or ground state is in some doubt; see the notes after the results.", "structure": {"cell": {"a": 4.146, "c": 8.28}, "sites": [["Sr", "1a", 0, 0, 0], ["Mg", "1b", 0, 0, 0.5], ["B", "2h", 0.5, 0.5, 0.103], ["B", "2h", 0.5, 0.5, 0.4007], ["B", "8t", 0.2022, 0.5, 0.2537]], "relaxed_in": "r²SCAN", "starting_structure": "a calculated one from the Alexandria database"}, "values": {"mean_charges_e": {"Sr": 1.55, "Mg": 1.77, "B": -0.28}, "mean_basin_volumes_Å3": {"Sr": 16.5, "Mg": 7.0, "B": 9.9}}, "ground_state": {"method": "r²SCAN", "program": "our DFT code", "energy_above_hull_meV_per_atom": 65, "magnetic_order": "none"}, "notes_on_the_results": {"notes": ["The remaining notes are on the crystal's structure and ground state.", "In r²SCAN, a gap as narrow as this crystal's is often half the real one, or less."]}, "run_times": {"this_property": ["Our DFT code, r²SCAN single point with Bader charges (14 atoms, 294 k-points): 17 s on 4 vCPUs (AMD EPYC)."]}}